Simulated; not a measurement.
{"formula": "Ra3Ir2H12", "space_group": "P-3m1", "property": "refractive index and optical absorption", "method": {"name": "r²SCAN by independent particles, moved to HSE06's gap, without excitons, local fields, phonons or spin–orbit coupling", "program": "dft", "known_error": "In our tests on 54 crystals with direct gaps over 1.2 eV, it missed the refractive index measured below the gap by 3% on average, while Abbe numbers were about a quarter too high, and absorption near the edge was often only half the measured."}, "notes": ["If p, d or f levels of Ir form a band edge, spin–orbit coupling mixes them, which can brighten a weak or forbidden transition, though not one that parity forbids.", "If this gap lies between the filled and the empty d levels of Ir, excitations within that shell can absorb light far below it.", "The onsets share the error of HSE06's gap. In our tests on nine compounds of Pd, Pt or Ir without moments, none an oxide, fluoride or chloride, HSE06 missed the measured gap by 0.3 eV on average, either way.", "The remaining notes are on the crystal's structure and ground state.", "Nearly all the compounds of Ra from which the hull is built are copies of like elements' compounds, so a missing competing phase is likelier than usual.", "The gap in r²SCAN is typically 20 to 30% too narrow, by our tests.", "With spin–orbit coupling a gap in r²SCAN is usually too narrow, so it needn't be nearer the real one than the gap without."], "caution": "Some of these results are doubtful; see the notes after them.", "structure": {"cell": {"a": 5.636, "c": 9.065}, "sites": [["Ra", "1a", 0, 0, 0], ["Ra", "2d", "1/3", "2/3", 0.3584], ["Ir", "2d", "1/3", "2/3", 0.7621], ["H", "6i", 0.1903, 0.8097, 0.6574], ["H", "6i", 0.4692, 0.5308, 0.8721]], "relaxed_in": "r²SCAN", "starting_structure": "a guess, made by putting other elements into another crystal's structure, with its cell estimated from like compounds, by learned potentials and a fit to DFT's volumes"}, "values": {"refractive_index_at_long_wavelengths": 1.98, "electronic_permittivity": 3.92, "refractive_index_at_589_nm": 2.03, "refractive_index_at_589_nm_by_polarisation": {"across c": 2.04, "along c": 2.02}, "birefringence_at_long_wavelengths": 0.014, "birefringence_at_589_nm": 0.015, "abbe_number": 28, "onset_of_direct_absorption_at_1_per_μm_eV": 4.48, "onset_above_band_gap_eV": 0.2, "onset_of_direct_absorption_at_10_per_μm_eV": 5.15, "direct_absorption_at_589_nm_per_μm": 0, "efficiency_of_an_ideal_solar_cell_0.5_μm_thick_by_direct_absorption_percent": 0.0}, "ground_state": {"method": "r²SCAN", "program": "dft", "energy_above_hull_meV_per_atom": 0, "magnetic_order": "none"}, "notes_on_the_results": {"notes": ["Every transition is moved up by 0.88 eV, which makes the least direct gap 4.39 eV, as in HSE06. The band gap in HSE06 is 4.28 eV, and without phonons nothing is absorbed between the two.", "The transition across r²SCAN's least direct gap, at K, is weak: its Kane energy 2|p|²/m is 0.05 eV, as a mean over polarisations (0.07 across c and 0.00 along c). That is summed over the 3 transitions within about 0.03 eV of the lowest. The first transition at that point whose mean Kane energy is 1 eV or more lies 0.67 eV higher.", "The polarisations' onsets lie close together: their spread, from where one reaches 1 per μm to where all do, is 0.02 eV.", "Up to 11 eV, the mean ε₂, smoothed by 0.1 eV, has peaks of 4.7 at 6.7 eV, 5.2 at 8.0 eV and 4.7 at 9.4 eV.", "Spin–orbit coupling, which is left out, narrows the least direct gap by 0.34 eV, and may move the onsets by as much."]}, "run_times": {"this_property": ["HSE06 single point with band energies (17 atoms, 36 k-points, bands at 4 k-points): 28 s on 16 vCPUs (Intel Xeon).", "r²SCAN single point with independent-particle optics, 2 runs (17 atoms, 75 k-points): 20 s (1 k-point for the optics, 56 empty bands) and 6.2 min (78 empty bands, k·p interpolation between the k-points) on 4 vCPUs (Intel Xeon).", "Together these used 34 vCPU-minutes."]}}